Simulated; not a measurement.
{"formula": "Ca2Ir3Al9", "space_group": "C2/c", "property": "orbital make-up of the electronic states", "method": {"name": "r²SCAN, with Löwdin's projections of the states", "program": "our DFT code", "known_error": "In our tests on 61 crystals, our DFT code and VASP agreed within 0.05 eV on a centre and 1 point on a share nine times in ten, but another choice of orbitals often changes a share by 10 to 60% of itself, and typically moves a centre by 0.1 eV, or by 0.3 for an early metal's d and 0.7 for a metal's p."}, "notes": ["Our DFT code projects the states on free atoms' orbitals, made orthogonal by Löwdin's method, and our own script averages over energy, so counts and shares are approximate.", "A shell's centre is the mean energy of the middle 80% of its filled states, over all its element's atoms, and its marks are the means around their 10% and 90% points. Its count includes its share of the bonds, so a formally empty shell has one too.", "Energies are from the Fermi level, and states are counted down to −12 eV, or −17 for Al 3p. A shell may have gaps between its marks, so its centre is a mean and needn't be a level. Weight in a distant band can pull a mark far out, and the centre too.", "Densities of states are of both spins, and are converged to about 5%, except beside narrow peaks and in dips. Those at the Fermi level are averaged over about 0.1 eV, so beside a steep edge they take in its tail.", "The rest of the states lies in shells that aren't named, such as most elements' outer s, or in no orbital, as between the atoms. Most metals' empty p shells aren't projected on, so their neighbours' counts and shares take in part of that weight.", "The empty d shell of Ca is projected on for the shares, and not for the counts.", "The d shell of Ca is wide enough to take in part of the neighbours' states, so its weight at the Fermi level can be too high.", "These states are calculated without spin–orbit coupling, which would split Ir 5d."], "structure": {"cell": {"a": 13.059, "b": 7.494, "c": 10.579, "beta": 114.19}, "sites": [["Ca", "8f", 0.1685, 0.0833, 0.2493], ["Ir", "4c", 0.25, 0.25, 0], ["Ir", "8f", 0.0861, 0.2422, 0.5004], ["Al", "4e", 0, 0.3712, 0.25], ["Al", "8f", 0.0606, 0.0866, 0.9312], ["Al", "8f", 0.099, 0.4171, 0.052], ["Al", "8f", 0.1035, 0.3144, 0.7483], ["Al", "8f", 0.2259, 0.4182, 0.4342]], "relaxed_in": "r²SCAN", "starting_structure": "a calculated one from the Alexandria database"}, "values": {"filled_shells": {"Ir 5d": {"electrons_per_atom": 8.3, "centre_eV": -3.16, "lower_mark_eV": -5.0, "upper_mark_eV": -1.4}, "Al 3p": {"electrons_per_atom": 2.3, "centre_eV": -3.45, "lower_mark_eV": -7.5, "upper_mark_eV": -0.6}}, "states_at_the_fermi_level_per_eV_per_atom": 0.34, "mean_states_per_eV_per_atom_in_ranges_from_the_fermi_level": {"−1.5 to 0 eV": 0.47, "−0.3 to 0 eV": 0.32, "0 to 0.3 eV": 0.35, "0 to 1.5 eV": 0.19}, "shares_at_the_fermi_level_percent": {"Al 3p": 52, "Ir 5d": 19, "Ca 3d": 17, "the rest": 12}, "states_at_the_fermi_level_per_eV_per_atom_of_its_element": {"Ca 3d": 0.41, "Ir 5d": 0.3, "Al 3p": 0.27}}, "ground_state": {"method": "r²SCAN", "program": "our DFT code", "energy_above_hull_meV_per_atom": 0, "magnetic_order": "none"}, "notes_on_the_results": {"notes": ["Within 1.5 eV of the Fermi level the density of states, per eV and atom and averaged over about 0.1 eV, is highest (0.62) at −1.05 eV. Within 1.5 eV of the Fermi level it is lowest (0.036) at the upper end of that range."]}, "run_times": {"this_property": ["Our DFT code, r²SCAN single point with density of states, 2 runs (28 atoms, 144 k-points, 847-point k-mesh for the density of states): 2.8 to 4.2 min each on 16 vCPUs (Intel Xeon).", "Of these, the runs added for the analysis of the shells (methods run: r²SCAN) used 68 vCPU-minutes.", "Of these, the runs added for the analysis of the Fermi level (methods run: r²SCAN) used 45 vCPU-minutes.", "A calculation may also rest on runs that weren't added for it."]}}